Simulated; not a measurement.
{"formula": "CdSc3(BO3)4", "space_group": "R32", "property": "a calculation that gave no result", "of": {"calculation": "magnetocrystalline anisotropy", "settings": {"functional": "r2SCAN", "self-consistent": false}}, "method": {"name": "magnetocrystalline anisotropy, for the crystal as relaxed in r²SCAN", "program": "dft"}, "notes": ["The remaining notes are on the crystal's structure and ground state.", "Without a U, r²SCAN can turn an insulating oxide or halide with moments into a metal.", "r²SCAN can give a metal moments that are too large, or that the real one lacks, and can choose the wrong order."], "caution": "The crystal's structure or ground state is in some doubt; see the notes after the results.", "structure": {"cell": {"a": 9.773, "c": 7.887}, "sites": [["Cd", "3a", 0, 0, 0], ["Sc", "9d", 0.5468, 0, 0], ["B", "3b", 0, 0, 0.5], ["B", "9e", 0.4539, 0, 0.5], ["O", "9e", 0.5936, 0, 0.5], ["O", "9e", 0.8599, 0, 0.5], ["O", "18f", 0.0178, 0.2095, 0.1785]], "relaxed_in": "r²SCAN", "starting_structure": "a calculated one from the Alexandria database"}, "ground_state": {"method": "r²SCAN", "program": "dft", "energy_above_hull_meV_per_atom": 62, "magnetic_order": "ferromagnetic", "kind_of_order_is_decided_in_this_method": false}, "notes_on_the_results": {"notes": ["The anisotropy is not settled, since the spins' response to spin–orbit coupling could not be solved.", "The remaining notes are on the crystal's structure and ground state.", "The magnetic order is undecided, since a rougher run with opposed spins, which are slight within the atomic spheres, ended near or below parallel spins and wasn't followed up.", "The ground state's Fermi level lies about 0.2 eV below a gap of about 4.1 eV, with 1 hole between them for every 20 atoms. A functional without exact exchange, or a high symmetry, can spread out a carrier that the real crystal traps."]}, "run_times": {"this_calculation": ["r²SCAN single point with force-theorem magnetic anisotropy, stopped by an error (20 atoms, 176 k-points, spin-polarised): 77 s on 16 vCPUs (Intel Xeon)."]}}